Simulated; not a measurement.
{"formula": "Y2MgS4", "space_group": "Fd-3m", "property": "point defect", "of": {"defect": "F on S's site"}, "method": {"name": "HSE06 supercell at one k-point, with the atoms held where r²SCAN left them after a search in PBEsol, and corrected for its size", "program": "VASP 6.6.1, with our DFT code for the band gap and the permittivities, and pydefect 0.10.1 for the correction"}, "notes": ["Charges from +1 to −1 were calculated, in a supercell of 56 atoms whose images lie 11.1 Å apart. There, at one mean-value k-point, away from Γ, VASP relaxed ten defect structures with PBEsol, and then, with r²SCAN, the best at each charge that the defect held. A relaxation stops, often at its first step in the second functional, once it is predicted to gain under 4 meV more in the first or 8 meV in the second, and that gain is counted. One that runs out of steps may have up to 50 meV left. The size correction (after Kumagai and Oba) uses a static permittivity of 11.8.", "Only the nearest neighbours are listed, so longer bonds may be left out.", "The remaining notes are on the crystal's structure and ground state.", "The gap in r²SCAN is typically 20 to 30% too narrow, by our tests."], "caution": "Some of these results are doubtful; see the notes after them.", "structure": {"origin_choice": 2, "cell": {"a": 11.141}, "sites": [["Y", "16c", 0, 0, 0], ["Mg", "8b", 0.375, 0.375, 0.375], ["S", "32e", 0.2456, 0.2456, 0.2456]], "relaxed_in": "r²SCAN", "starting_structure": "a calculated one from the Materials Project"}, "values": {"host_band_gap_eV": 2.78, "stable_charges": [1, 0], "further_charges_may_be_stable": true, "transition_levels": [{"charges": "+1/0", "above_valence_band_eV": 2.74, "below_conduction_band_eV": 0.04, "kind": "shallow donor"}]}, "ground_state": {"method": "r²SCAN", "program": "our DFT code", "energy_above_hull_meV_per_atom": 11, "magnetic_order": "none"}, "notes_on_the_results": {"notes": ["VASP then ran HSE06 on two of the defect's structures and on the perfect cell, with the atoms held. Those are the states that were stable in r²SCAN or might become so, and the hybrid hasn't tested any other charge. The valence-band top is the perfect cell's highest level, moved by r²SCAN's step from its k-point to the true top, and the gap of 2.8 eV is HSE06's by our DFT code.", "As the Fermi level rises through the gap, the defect's charge goes from +1 to 0. (+1/0) is shallow: no deeper state of its electron was found, and a hydrogen-like model with a calculated band mass of 0.46 free-electron masses binds it by roughly 0.045 eV. No negative state was found to be stable in the gap.", "Counting from the valence-band top, the study from r²SCAN's energies, in the same gap, has (+1/0) shallow, about 0.045 eV from the conduction-band bottom by a hydrogen-like model.", "At a charge of +1, it has 3 Y at 2.36 Å, where S had 1 Mg at 2.50 Å and 3 Y at 2.74 Å (of which 1 Mg is now 4.53 Å away), and lies 0.8 Å off the site, and one Mg atom has moved 1.2 Å away from the defect's site.", "In HSE06 some of the charge is in a band at a charge of 0, so that state is left out.", "At a charge of −1 the extra electrons spread widely from each of the search's usual starting structures that settled in PBEsol, whose conduction band lies too low. So four distorted starting structures were relaxed again at a k-point where that band lies 0.67 eV higher. None gave a settled structure with those electrons localised in the gap. A DX centre isn't ruled out.", "These further numbers aren't settled. A state at a charge of 0 isn't counted, since some of the charge is in a band. If it is counted, then by HSE06's own states, at +1 and 0, (+1/0) lies 0.29 eV inside the conduction band. The energy of so spread an electron depends on the cell. At its one k-point, the perfect crystal's lowest empty level lies 0.42 eV above the conduction-band bottom, and the electron gains up to 0.09 eV by exchange with itself.", "A shallow level's depth isn't the hybrid's own, since the model takes its mass and permittivity from the study in r²SCAN. HSE06 often makes so wide a gap too narrow, by a few tenths of an eV or, in the widest, by over 2 eV, so levels may lie further from one edge or both than is given, and one just inside the true gap may be missed."], "on_the_method": {"known_error": "Twenty donors' levels were 0.13 eV from measured ones on average, but the eight deeper than 0.1 eV were 0.3 off and the worst 1.2."}}, "run_times": {"this_property": ["Our DFT code, r²SCAN single point (14 atoms, 3×3×3 k-mesh): 5 s on 4 vCPUs (Intel Xeon).", "Our DFT code, HSE06 single point (14 atoms, 3×3×3 k-mesh): 12 s on 16 vCPUs (AMD EPYC).", "Our DFT code, r²SCAN single point with band energies (14 atoms, 4×4×4 k-mesh, bands at 4 k-points): 7 s on 4 vCPUs (Intel Xeon).", "Our DFT code, r²SCAN DFPT Γ-point phonons, permittivity and Born charges with their ground state (14 atoms, 4×4×4 k-mesh, further k-points of its own for the field's response): 35 s on 16 vCPUs (AMD EPYC).", "pydefect, finite-size charge corrections, 10 runs: 2 to 4 s each on 4 vCPUs, summing to 29 s.", "Its runs, timed or not, include those on the perfect crystal, and the semilocal search for the defect's structures."]}}